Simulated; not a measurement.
{"formula": "CaGa2O4", "space_group": "Pna2_1", "property": "point defect", "of": {"defect": "Ga vacancy", "site": ["Ga", "4a", 0.1517, 0.2399, 0.3458]}, "method": {"name": "HSE06 supercell at one k-point, with the atoms held where r²SCAN left them after a search in PBEsol, and corrected for its size", "program": "VASP 6.6.1, with our DFT code for the band gap and the permittivities, and pydefect 0.10.1 for the correction", "known_error": "This sort of defect wasn't checked systematically, but donors' levels deeper than 0.1 eV were 0.3 eV from measured ones on average, and anion vacancies' 0.5 eV."}, "notes": ["Only the nearest neighbours are listed, so longer bonds may be left out.", "The remaining notes are on the crystal's structure and ground state.", "The gap in r²SCAN is typically 20 to 30% too narrow, by our tests."], "caution": "Some of these results are doubtful; see the notes after them.", "structure": {"cell": {"a": 10.329, "b": 7.727, "c": 9.133}, "sites": [["Ca", "4a", 0.1144, 0.0027, 0], ["Ca", "4a", 0.1796, 0.4933, 0.0482], ["Ga", "4a", 0.094, 0.6853, 0.6717], ["Ga", "4a", 0.1166, 0.2838, 0.6729], ["Ga", "4a", 0.129, 0.6917, 0.3448], ["Ga", "4a", 0.1517, 0.2399, 0.3458], ["O", "4a", 0.0314, 0.4764, 0.6081], ["O", "4a", 0.0423, 0.2404, 0.8529], ["O", "4a", 0.047, 0.1729, 0.1944], ["O", "4a", 0.0921, 0.1338, 0.5157], ["O", "4a", 0.1798, 0.6578, 0.8443], ["O", "4a", 0.1974, 0.4706, 0.3193], ["O", "4a", 0.2058, 0.7455, 0.5223], ["O", "4a", 0.2037, 0.7946, 0.1789]], "relaxed_in": "r²SCAN", "starting_structure": "a measured one from the Crystallography Open Database"}, "values": {"host_band_gap_eV": 4.87, "stable_charges": [3, 2, 1, -1, -3], "transition_levels": [{"charges": "+3/+2", "above_valence_band_eV": 0.86, "below_conduction_band_eV": 4.01}, {"charges": "+2/+1", "above_valence_band_eV": 0.94, "below_conduction_band_eV": 3.93}, {"charges": "+1/-1", "above_valence_band_eV": 2.4, "below_conduction_band_eV": 2.47}, {"charges": "-1/-3", "above_valence_band_eV": 2.62, "below_conduction_band_eV": 2.25}]}, "ground_state": {"method": "r²SCAN", "program": "our DFT code", "energy_above_hull_meV_per_atom": 0, "magnetic_order": "none"}, "notes_on_the_results": {"notes": ["Charges from +3 to −3 were calculated, in a supercell of 112 atoms whose images lie 12.0 Å apart. There, at one mean-value k-point, away from Γ, VASP relaxed 57 defect structures with PBEsol, and then, with r²SCAN, the best at each charge that the defect held. A relaxation stops, often at its first step in the second functional, once it is predicted to gain under 4 meV more in the first or 8 meV in the second, and that gain is counted. One that runs out of steps may have up to 50 meV left. The size correction (after Kumagai and Oba) uses a static permittivity of 10.7 to 12.6 by axis. Of three sites it is on the one that is lowest at a charge of −3, by 0.42 and 0.88 eV in PBEsol. Its other charges were started only there, and on another site its levels may differ. Of the four sites that Ga has, only three were calculated.", "VASP then ran HSE06 on seven of the defect's structures and on the perfect cell, with the atoms held. Those are the states that were stable in r²SCAN or might become so, and the hybrid hasn't tested any other charge. The valence-band top is the perfect cell's highest level, moved by r²SCAN's step from its k-point to the true top, and the gap of 4.9 eV is HSE06's by our DFT code.", "As the Fermi level rises through the gap, the defect's charge goes from +3 to +2, then +1, then −1, then −3. (+3/+2) lies 0.86 eV above the valence-band top and 4.01 eV below the conduction-band bottom. (+2/+1) lies 0.94 eV above the valence-band top and 3.93 eV below the conduction-band bottom. (+1/−1) lies 2.40 eV above the valence-band top and 2.47 eV below the conduction-band bottom. It takes more than one electron at once (negative U), and there the charge 0 lies 0.12 eV higher. (−1/−3) lies 2.62 eV above the valence-band top and 2.25 eV below the conduction-band bottom. It takes more than one electron at once (negative U), and there the charge −2 lies 0.32 eV higher.", "Counting from the valence-band top, the study from r²SCAN's energies, in the same gap, has (+3/+2) at 0.46 eV; (+2/+1) at 1.08 eV; (+1/−1) at 2.33 eV; (−1/−3) at 2.49 eV.", "At a charge of −3, one O atom nearby moves 1.0 Å away from the site, and then has 2 Ga at 1.80 to 2.31 Å and 2 Ca at 2.29 to 2.45 Å, while 3 other O atoms move 0.5 to 1.0 Å. At a charge of −1, one O atom nearby moves 1.1 Å, and then has 1 O at 1.50 Å, while 4 other O atoms move 0.6 to 0.7 Å. At a charge of +1, one O atom nearby moves 2.3 Å, into the empty site, and then has 2 O at 1.46 to 1.50 Å, while 2 other O atoms move 1.4 to 2.1 Å. At a charge of +2, with one unpaired electron and 87% of the atoms' spin on three O, one O atom nearby moves 2.3 Å towards the site, and then has 2 Ga at 1.86 Å and 1 Ca at 2.30 Å, while 2 other O atoms move 1.5 to 2.2 Å, and 3 atoms have between them formed 2 O–O bonds of 1.37 to 1.41 Å. At a charge of +3, one O atom nearby moves 1.7 Å, into the empty site, and then has 2 O at 1.37 to 1.46 Å, while 2 other O atoms move 0.9 to 1.2 Å, and 4 atoms have between them formed 3 O–O bonds of 1.37 to 1.51 Å.", "At a charge of +2, HSE06 leaves a force of 1.9 eV/Å, net of any in the perfect cell, on an atom, so that state might gain up to some tenths of an eV by relaxing.", "At a charge of +3 and +1 at least one starting structure didn't settle, or rearranged the whole cell, and is left out. At a charge of −1 or above, the vacancy's holes can bond the anions around it in many ways. So further starting structures brought those anions together, or moved one towards the empty site. The most promising new structures, if any, were also relaxed in r²SCAN, and count where it finds them clearly lower. A still lower one isn't ruled out.", "The charge +2 is stable by only 0.04 eV, which is within this method's error, so it may not be stable at all. In the study in r²SCAN, the last hole at a charge of +3 and +2 is bound hardly more deeply, if at all, than one that traps itself in the perfect crystal, which gains 1.08 eV with its self-interaction avoided. So it may belong or pass to the host, and those charges may not be stable. HSE06 often makes so wide a gap too narrow, by a few tenths of an eV or, in the widest, by over 2 eV, so levels may lie further from one edge or both than is given, and one just inside the true gap may be missed."]}, "run_times": {"this_property": ["Our DFT code, r²SCAN single point (56 atoms, 3×3×3 k-mesh): 32 s on 4 vCPUs (AMD EPYC 9R05).", "Our DFT code, HSE06 single point (56 atoms, 8 k-points): 94 s on 32 vCPUs (AMD EPYC).", "Our DFT code, r²SCAN single point with band energies (56 atoms, 36 k-points, bands at 4 k-points): 30 s on 16 vCPUs (Intel Xeon).", "Our DFT code, r²SCAN DFPT Γ-point phonons, permittivity and Born charges with their ground state (56 atoms, 3×3×3 k-mesh, further k-points of its own for the field's response): 15 min on 16 vCPUs (Intel Xeon).", "pydefect, finite-size charge corrections, 68 runs: 2 to 4 s each on 4 vCPUs, summing to 2.7 min.", "Its runs, timed or not, include those on the perfect crystal, and the semilocal search for the defect's structures."]}}